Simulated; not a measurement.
{"formula": "(C6H12N10)Cl2", "space_group": "P-1", "property": "Bader charges", "method": {"name": "r²SCAN+rVV10, with Bader's analysis of the density", "program": "our DFT code", "known_error": "In our tests on over 100 crystals, our DFT code's and VASP's mean charges of an element differed by 0.01 e in the median, and by about 0.3 e at most, in perchlorates, where our DFT code's match a calculation with all the electrons."}, "notes": ["Sites are numbered by element in the order of the structure's list, and are given only where an element's atoms differ by 0.05 e or more.", "A Bader charge is not an oxidation state: in a salt it's usually smaller, and in an alloy it also counts how the atoms share the space.", "Our own script averages the atoms' charges, and gives any maximum of the density on a bond between two like atoms of a non-metal or metalloid to those atoms.", "The remaining notes are on the crystal's structure and ground state.", "In a crystal of molecules, the gap in r²SCAN+rVV10 was typically 35 to 45% narrower than by G₀W₀ in our tests."], "values": {"mean_charges_e": {"C": 0.94, "H": 0.42, "N": -0.92, "Cl": -0.76}, "charges_of_unlike_sites_e": {"C1": 1.76, "C2": 1.02, "C3": 0.02, "H1": 0.53, "H2": 0.51, "H3": 0.44, "H4": 0.44, "H5": 0.5, "H6": 0.12, "N1": -0.89, "N2": -0.93, "N3": -0.71, "N4": -0.7, "N5": -1.35}, "mean_basin_volumes_Å3": {"C": 7.3, "H": 3.5, "N": 14.2, "Cl": 34.9}}, "structure": {"cell": {"a": 6.079, "b": 7.074, "c": 7.462, "alpha": 70.4, "beta": 82.5, "gamma": 86.38}, "sites": [["C", "2i", 0.0546, 0.2016, 0.2181], ["C", "2i", 0.2431, 0.64, 0.9063], ["C", "2i", 0.447, 0.5258, 0.9212], ["H", "2i", 0.1687, 0.1448, 0.957], ["H", "2i", 0.1993, 0.1578, 0.459], ["H", "2i", 0.1779, 0.486, 0.6203], ["H", "2i", 0.3087, 0.7005, 0.5009], ["H", "2i", 0.3419, 0.0495, 0.2967], ["H", "2i", 0.4881, 0.5215, 0.1998], ["N", "2i", 0.0468, 0.1929, 0.0429], ["N", "2i", 0.1298, 0.6931, 0.7455], ["N", "2i", 0.1348, 0.7073, 0.0371], ["N", "2i", 0.1654, 0.6388, 0.5814], ["N", "2i", 0.2068, 0.1278, 0.3339], ["Cl", "2i", 0.3756, 0.1545, 0.7069]], "relaxed_in": "r²SCAN+rVV10", "starting_structure": "a measured one from the Crystallography Open Database"}, "ground_state": {"method": "r²SCAN+rVV10", "program": "our DFT code", "energy_above_hull_meV_per_atom": 225, "magnetic_order": "none"}, "run_times": {"this_property": ["Our DFT code, r²SCAN+rVV10 single point with Bader charges (30 atoms, 144 k-points): 19 s on 16 vCPUs (Intel Xeon)."]}}